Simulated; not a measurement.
{"formula": "Ca4MgAl3", "space_group": "Pbcm", "property": "Bader charges", "method": {"name": "r²SCAN, with Bader's analysis of the density", "program": "our DFT code", "known_error": "In our tests on over 100 crystals, our DFT code's and VASP's mean charges of an element differed by 0.01 e in the median, and by about 0.3 e at most, in perchlorates, where our DFT code's match a calculation with all the electrons."}, "notes": ["Sites are numbered by element in the order of the structure's list, and are given only where an element's atoms differ by 0.05 e or more.", "A Bader charge is not an oxidation state: in a salt it's usually smaller, and in an alloy it also counts how the atoms share the space.", "Our own script averages the atoms' charges, and gives any maximum of the density on a bond between two like atoms of a non-metal or metalloid to those atoms.", "Electrons between the atoms, as in an electride, count as an atom's unless the density has a maximum there."], "values": {"mean_charges_e": {"Ca": 1.27, "Mg": 0.73, "Al": -1.93}, "charges_of_unlike_sites_e": {"Al1": -1.06, "Al2": -3.06, "Al3": -1.68}, "mean_basin_volumes_Å3": {"Ca": 16.9, "Mg": 18.3, "Al": 44.3}}, "structure": {"cell": {"a": 6.165, "b": 24.194, "c": 5.866}, "sites": [["Ca", "4d", 0.0823, 0.1428, 0.25], ["Ca", "4d", 0.2419, 0.8761, 0.25], ["Ca", "4d", 0.316, 0.29, 0.25], ["Ca", "4d", 0.4957, 0.5461, 0.25], ["Mg", "4a", 0, 0, 0], ["Al", "4c", 0.8324, 0.25, 0], ["Al", "4d", 0.256, 0.4246, 0.25], ["Al", "4d", 0.4103, 0.6777, 0.25]], "relaxed_in": "r²SCAN", "starting_structure": "a calculated one from the Materials Project"}, "ground_state": {"method": "r²SCAN", "program": "our DFT code", "energy_above_hull_meV_per_atom": 2, "magnetic_order": "none"}, "run_times": {"this_property": ["Our DFT code, r²SCAN single point with Bader charges (32 atoms, 96 k-points): 57 s on 16 vCPUs (Intel Xeon)."]}}